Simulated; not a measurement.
{"formula": "LaY2P", "space_group": "R-3m", "property": "magnetic ground state among collinear orders", "method": {"name": "r²SCAN+rVV10", "program": "dft", "known_error": "On metals with no moment on V to Ni or in an f shell in our tests, it told rightly whether a magnet has a net moment or is an antiferromagnet in 4 of 7, gave moments to 7 of 18 that have no magnetic order, and made weak magnets' moments several times too large. Its competing phases and elements may have used any of our builds. Put on one zero, their energies agreed within 0.13 meV per atom in nine of ten, but about one magnetic run in fifty ended in another state."}, "notes": ["The moments are spins alone, and a site's is that within a sphere whose radius is about 0.4 of its atom's shortest bond.", "r²SCAN+rVV10 can give a metal moments that are too large, or that the real one lacks, and can choose the wrong order."], "caution": "Some of these results are doubtful; see the notes after them.", "structure": {"cell": {"a": 3.845, "c": 28.985}, "sites": [["La", "3a", 0, 0, 0], ["Y", "6c", 0, 0, 0.2224], ["P", "3b", 0, 0, 0.5]], "relaxed_in": "r²SCAN+rVV10", "starting_structure": "a calculated one from the Alexandria database"}, "values": {"magnetic_order": "antiferromagnetic", "kind_of_order_is_decided_in_this_method": true, "net_moment_μB_per_formula_unit": 0.0, "site_moments_μB": {"La": [0.27, -0.27], "Y": [0.09, -0.09]}, "list_of_orders": [{"order": "the ground state's order (spins opposed in all of the La–La pairs at 9.92 Å)", "energy_meV_per_magnetic_atom": -18.4}, {"order": "parallel spins", "energy_meV_per_magnetic_atom": 0}, {"order": "no moments", "energy_meV_per_magnetic_atom": 6.9}]}, "ground_state": {"method": "r²SCAN+rVV10", "program": "dft", "energy_above_hull_meV_per_atom": 110}, "notes_on_the_results": {"notes": ["By their coarse meshes of k-points, the list's energies can be several meV off.", "Spins are parallel out to 7.69 Å, and opposed in all of the La–La pairs at 9.91 Å and in none at 10.17 Å. The spins form alternating (001) layers, 9.7 Å apart.", "This is the lowest state found from five collinear starts. The list's distances and energies, per La, are from rougher runs with fewer k-points, on the structure relaxed from parallel spins. With the two compared states relaxed and with the full k-points, this state lies 19.9 meV per La below parallel spins."]}}